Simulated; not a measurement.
{"formula": "Sc4SeS2", "space_group": "R-3m", "property": "dilute substitutional solute", "of": {"solute": "Hf"}, "method": {"name": "r²SCAN supercell, relaxed in a fixed cell and corrected for its strain", "program": "dft", "known_error": "In pure non-magnetic metals, plain r²SCAN missed 22 measured heats of solution by 0.13 eV on average and up to 0.5, 32 changes of volume by 0.6 Å³ and up to 3.8, with transition metals' the worst, and 18 bindings with a vacancy by 0.07 eV and up to 0.2, and all three heats at saturation were 0.3 to 0.7 eV too high; no compound was checked."}, "notes": ["One atom of Hf took the place of one of Sc or S or Se in a supercell of 49 atoms that repeats every 9.7 Å, and the atoms were relaxed in the fixed cell. Each of four unlike sites was calculated.", "An element's sites are numbered in the order in which the structure lists them."], "caution": "Some of these results are doubtful; see the notes after them.", "values": {"replaces": "Sc", "site": ["Sc", "6c", 0, 0, 0.1302], "heat_of_solution_from_its_element_eV": 0.68, "chemical_potential_of_the_replaced_atom_for_that_heat_from_its_element_eV": 0.0, "heat_of_solution_at_saturation_eV": 0.68, "change_of_volume_Å3_per_solute_atom": -3.3}, "structure": {"cell": {"a": 3.664, "c": 35.756}, "sites": [["Sc", "6c", 0, 0, 0.1302], ["Sc", "6c", 0, 0, 0.2841], ["Se", "3a", 0, 0, 0], ["S", "6c", 0, 0, 0.4223]], "relaxed_in": "r²SCAN", "starting_structure": "a calculated one from the Alexandria database"}, "ground_state": {"method": "r²SCAN", "program": "dft", "energy_above_hull_meV_per_atom": 33, "magnetic_order": "none"}, "notes_on_the_results": {"notes": ["Its heat of solution on Sc1 is 0.68 eV, counted from hcp Hf (space group P6_3/mmc). By these energies the host lies above a mixture of other phases, and so can't grow in equilibrium. The conditions that those would set stand in for its growth, with a chemical potential, counted from the element at 0 K, of 0.00 eV for Sc. The heat would be 1.60 eV on Sc2, 1.81 eV on S and 3.70 eV on Se. None of the compounds of Hf that were calculated would form first in that growth, so the heat at saturation is the same. The higher the heat at saturation, the less dissolves. The host lies 33 meV per atom above its competing phases of other formulas, and is taken as level with them for the chemical potentials, which is a convention: setting them by the host and some of those phases could move a heat by many times that much.", "With the Hf on Sc1, relaxing moves the nearest atoms: 3 S by 0.01 Å inwards. The Hf stays on the site, and as nearest neighbours has 3 S at 2.57 Å. By the cell's stress and the host's bulk modulus, each atom of Hf would shrink the crystal by 3.3 Å³, or 16% of a mean atom's volume. The Hf itself has next to no moment. The cell has a net moment of 1.62 μB. The heat is that of this magnetic state, though a real metal may screen such moments, and the functional may overstate them.", "On Sc2 the Hf would change the volume by −0.9 Å³, and has 3 S at 2.53 Å and 3 Se at 2.77 Å. On S it would change the volume by +10.8 Å³, ends 1.46 Å off the site, and has 3 Sc at 2.63 Å. On Se it would change the volume by +7.8 Å³, ends 0.88 Å off the site, and has 6 Sc at 2.56 to 3.00 Å and 2 Se at 2.72 to 2.99 Å.", "No site between the atoms was calculated. Each cell was relaxed again after the Hf had been pushed 0.3 Å off its place, so that no symmetry could hold it. That lowered the cell's energy by 0.70 eV for the lone Hf on Se, and the results above are for that form. A lower form may still have been missed. Zero-point motion and the entropy of vibrations are left out."]}, "run_times": {"this_property": ["Choice of a supercell: 3 s on 16 vCPUs (Intel Xeon).", "r²SCAN single point (7 atoms, 1,176 k-points): 35 s on 16 vCPUs (AMD EPYC).", "r²SCAN single point, 12 runs: from 33 s (7 atoms, 1,176 k-points) to 13 min (49 atoms, 168 k-points, spin-polarised) on 16 vCPUs (AMD EPYC), summing to 45 min.", "r²SCAN relaxation in a fixed cell, 15 runs (49 atoms, 18 k-points): from 27 s (4 steps) to 3.3 min (21 steps) on 16 vCPUs, summing to 19 min.", "Together these used 17 vCPU-hours.", "Its runs, timed or not, include those on the perfect crystal, but not any shared ones behind its elements' energies and its competing phases."]}}